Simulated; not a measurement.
{"defect": "a dangling bond on Si, backed by one Ge, one O and one Si", "passivant": "OH", "place": "0.6 Å into the Si₀.₅Ge₀.₅ from interface 1, the upper (001) face of Si₀.₅Ge₀.₅ under SiO₂", "stack": "HfO₂/SiO₂ on Si₀.₅Ge₀.₅(001)", "series": ["one dangling bond's passivants (at H102, a dangling bond on Si, backed by one Ge, one O and one Si) in a stack of HfO₂/SiO₂ on Si₀.₅Ge₀.₅(001), by the passivant", "OH on the dangling bonds in a stack of HfO₂/SiO₂ on Si₀.₅Ge₀.₅(001)", "OH, at the dangling bond that H102 leaves in a stack of HfO₂/SiO₂ on Si(001), and in stacks of the same bonding, by the channel's share of Ge"], "model": "The clean cell has 289 atoms and is 10.9 × 10.9 Å in the plane. It repeats 16 Å of Si₀.₅Ge₀.₅, 6 Å of amorphous SiO₂, 10 Å of amorphous HfO₂ and 6 Å of amorphous SiO₂, with no vacuum. The cell is a periodic stack of 16 Å of Si₀.₅Ge₀.₅(001), at Si's r²SCAN lattice in the plane, and 10 Å of amorphous HfO₂, of about 9.5 g/cm³, with 6 Å of amorphous SiO₂ between them on each side. The alloy is ordered, and its outermost plane on each face is all Si. The channel's two faces have 24 Si–O and 4 Si–H bonds, and 2 Si–Si between their own atoms. The film has just enough oxygen to close every shell. The learned potentials NEP89 and PET-MAD melted the film and cooled it over about 160 ps, with restraints that kept the faces' chosen bonds, the layers and a small dipole, and kept it from crystallising. It was chosen from several such quenches for a clean gap and a weak field in the channel, in r²SCAN, as HfO₂/SiO₂ on Si(001), whose elements were then changed. r²SCAN made and undid 12 defects in it, to let it settle, and relaxed its atoms and its period. A real interface has many local structures, and this is only one model.", "method": "Plane-wave PAW DFT in our DFT code, with waves that fade out about a cutoff of 510 eV and end at 561, the one k-point (¼, ¼, ¼) and 0.01 eV of Gaussian smearing. The meta-GGA r²SCAN and the screened hybrid HSE06 each relaxed all the atoms, at a fixed lattice. The learned potential PET-MAD, which knows no charge, relaxed 12 starts of the bare defect and 50 with the passivant, and proposed their forms. Rough neutral single points, and then the relaxed states' orbitals, suggested which charges could be stable with the Fermi level between about -1.6 and 2.5 eV on HSE06's scale below. No charge past ±4 was tried, nor past ±2 in a cell that differs from the clean one only by an O atom or an added H. r²SCAN relaxed the likeliest forms, and any that were built by rule, with the charge +1, 0 or −1 when bare and 0 with the passivant. In each charge that the passivated one held, it also relaxed any new form among the lowest two that another learned potential found from those forms and 32 or more distortions. For the passivated defect that search had two rounds, whose starts and forms are counted together, repeats included. The second had more and other distortions, and handed up to twice as many forms to r²SCAN. HSE06 relaxed the lowest of them, and further starts. Each charge's lowest state was then solved again with a free spin and a search for lower electronic states. A charge counts only if it stays at the defect, and its periodic images are removed by this study's own solution of Komsa and Pasquarello's model for layered dielectrics. The single points are only of the charges that HSE06 holds. So small a cell can't show a shallow level. A layer's band edges are calculated apart, in the same functional on a k-mesh, and lined up by the potential at its inner atoms. They are the bulk material's, and lack a thin layer's confinement, though a monolayer's are those of the lone sheet. A crystal's have r²SCAN's shift from spin–orbit coupling, which nothing else has, and a glass's lie in the tails of its bands. No energy has vibrations or temperature.", "known_errors": "Against 10 measured activation energies of H₂'s reaction with dangling bonds and of the H's loss, with zero-point terms, HSE06 was 0.35 eV off on average (16% of their size). That missed our marks, but beat predicting no change between like cases. The others' mean misses were: HISS 0.36 eV (17%), r²SCAN 0.39 eV (18%). At the Si and Ge of a channel, its barriers counted from H₂ in the gas were on average 0.33 eV too low (21%), and its energies to free an H atom 0.48 eV too high (18%). Some of the measured barriers count from H₂ dissolved in the oxide, which could move that first error by 0.1 eV (6%) either way. Those are all in Si, SiGe, SiC or SiO₂, and no other material's, passivant's or step's energy was checked. r²SCAN's anharmonic X–H stretches were on average 2.6% from 12 measured ones, some of them on free surfaces. That failed our check, as it did no better between like cases than predicting no change. Against 10 measured levels of dangling bonds at Si and SiC under SiO₂, HSE06 was 0.58 eV off on average (28% of the gap). That failed our check, as it did no better between like cases than predicting no change. On Si its +1/0 levels were on average 0.31 eV too low (28%), and its 0/−1 levels 0.13 eV too high (12%). On SiC those of a C adatom over a second-layer C, which may not be the measured centre, were 2.01 eV too high (62%). Against 46 measured levels of main-group defects in bulk crystals, placed in the middle of such stacks' channels, HSE06 gave a value for 43, and was 0.13 eV off on average (7% of the gap). That missed our marks, but beat predicting no change between like cases. Against 24 measured levels of transition metals placed likewise, HSE06 was 0.18 eV off on average (13% of the gap). That passed our check. Against 9 measured levels in insulators, which are less surely assigned, HSE06 gave a value for 7, and was 0.54 eV off on average (8% of the insulator's calculated gap), mostly too low. That missed our marks, but beat predicting no change between like cases. Against 36 measured valence offsets at insulators, HSE06 was 0.73 eV off on average (36% of their size), mostly too low. That missed our marks, but beat predicting no change between like cases. HSE06's isotropic hyperfine couplings were a median of 22% from 9 measured ones. That missed our marks, but beat predicting no change between like cases. This stack's HSE06 barrier for holes from amorphous HfO₂ into amorphous SiO₂, as a mean over its interfaces, is 0.54 eV (53%) under the median of 2 laboratories' measurements. This stack's HSE06 barrier for electrons from Si₀.₅Ge₀.₅ into amorphous SiO₂, as a mean over its interfaces, is 0.75 eV (24%) under one laboratory's measurement. A 4×4 k-mesh moved r²SCAN's formation energies of seven defects by up to 0.03 eV (about 1%) in a stack on Si that is 12 Å wide, and a Si vacancy's by 0.18 eV (about 5%) in one of 11 Å. The search for forms had one round unless the method says two, and it can miss a lower one, above all in a glass. After one round, a harder search put some charge over 0.1 eV lower in r²SCAN in 18 of 70 random defects, by 0.55 eV on average (19% of those formation energies) and up to 1.3. After two, a third round did so in 8 of 50 others, by 0.47 eV on average (23% of those formation energies) and up to 1.0. A state with fewer than two unpaired electrons had our DFT code's light search for lower electronic states, and its standard one lowered none of 180 such states. In 139 defects, VASP's r²SCAN levels on the same structures differed by 0.02 eV on average (0.8% of the first layer's HSE06 gap). In 73 cases drawn at random, a wider search from another seed found a passivated form over 0.1 eV lower in r²SCAN for 21, by up to 3.44 eV (74% of its binding energy). In 69 cases, VASP's r²SCAN binding energy on the same structures differed by 0.03 eV on average (0.5%).", "notes": ["The stack was built round an H atom at this site, so a larger passivant may have less room than one that was there as the insulator grew.", "In each charge the search preferred forms in which the passivant stays as a cap on that atom. One with other bonds can be lower.", "Bare: At a level outside the gap of Si₀.₅Ge₀.₅, one of the two charges would in time give its carrier to those bands. It stays at the defect here, since this thin cell's gap is wider or its own atoms hold it.", "With the passivant: No other charge was run, as no form had an orbital at the defect that could take one in that range. This cell can't show a shallow level.", "With the passivant: The defect may have further levels in its own layer's wider gap, since a charge whose orbital lies in the bands of Si₀.₅Ge₀.₅ can't be kept on it here."], "conventions": "Edges, levels and orbitals count from each functional's own valence edge of Si₀.₅Ge₀.₅, where that layer comes nearest to the bare defect. A built-in field makes that edge vary with depth, which moves any energy that changes the charge. A binding energy is what it takes to remove the passivant, and a reaction energy is negative where passivation gives energy off. An energy at an edge or at mid-gap has the Fermi level there in Si₀.₅Ge₀.₅, and each defect in its lowest held charge. Atoms keep their numbers in the clean stack, added ones follow those, and z runs across the layers. Each near atom is at its periodic image nearest the defect, so a bond may cross the cell's edge. An IAO charge is an atom's charge in our DFT code's intrinsic atomic orbitals.", "band_edges_eV": {"HSE06": {"Si₀.₅Ge₀.₅": {"valence": 0.0, "conduction": 0.74}, "amorphous SiO₂": {"valence": -4.49, "conduction": 2.98}, "amorphous HfO₂": {"valence": -3.71, "conduction": 1.85}}, "HISS": {"Si₀.₅Ge₀.₅": {"valence": 0.0, "conduction": 0.98}, "amorphous SiO₂": {"valence": -5.02, "conduction": 3.52}, "amorphous HfO₂": {"valence": -4.18, "conduction": 2.18}}, "TASK": {"Si₀.₅Ge₀.₅": {"valence": 0.0, "conduction": 0.72}, "amorphous SiO₂": {"valence": -4.26, "conduction": 4.24}, "amorphous HfO₂": {"valence": -3.42, "conduction": 1.9}}, "r²SCAN": {"Si₀.₅Ge₀.₅": {"valence": 0.0, "conduction": 0.42}, "amorphous SiO₂": {"valence": -3.86, "conduction": 2.5}, "amorphous HfO₂": {"valence": -3.15, "conduction": 1.29}}, "G₀W₀ from HSE06, in the bulk crystal, on HSE06's scale, with no like correction to the defect's levels": {"known_error": "G₀W₀'s edges aren't shown to be better than the hybrids'. It has no vertex terms or vibrations, its gap of Si is 1.41 eV, or 26% over the 1.12 measured at room temperature, and a start from r²SCAN made seven crystals' gaps 6 to 15% narrower.", "Si₀.₅Ge₀.₅": {"valence": -0.55, "conduction": 0.43}}}, "binding_energy_eV": {"against a free OH radical": {"with both in charge 0": {"HSE06": 4.85, "HISS": 4.96, "r²SCAN": 4.97}, "at the valence edge": {"HSE06": 4.85, "HISS": 4.91, "r²SCAN": 4.97}, "at mid-gap": {"HSE06": 4.85, "HISS": 4.96, "r²SCAN": 4.97}, "at the conduction edge": {"HSE06": 4.85, "HISS": 4.96, "r²SCAN": 4.97}}}, "reaction_energy_at_mid-gap_eV": {"exchanging atoms with O₂ molecules and H₂ molecules": {"HSE06": -4.46, "HISS": -4.73, "r²SCAN": -4.52}, "from H₂O, giving off 1/2 H₂": {"HSE06": -1.84, "HISS": -1.97, "r²SCAN": -2.04}}, "effect on the gap of Si₀.₅Ge₀.₅": {"bare, it is neutral across the gap; with the passivant, it is neutral across the gap": ["HSE06", "r²SCAN"], "bare, it has a deep level in the gap; with the passivant, it is neutral across the gap": ["HISS"]}, "lowest_held_charges_as_the_Fermi_level_rises_through_that_gap": {"bare": {"HSE06": ["0"], "HISS": ["+1", "0"], "TASK": ["0"], "r²SCAN": ["0"]}, "passivated": {"HSE06": ["0"], "HISS": ["0"], "r²SCAN": ["0"]}}, "charge_transition_levels_eV": {"bare": {"+1/0": {"HSE06": -0.01, "HISS": 0.05, "TASK": -0.22, "r²SCAN": -0.26}, "0/−1": {"HSE06": 0.83, "HISS": 1.13, "TASK": 0.8, "r²SCAN": 0.6}}, "passivated": "No deep level was found."}, "agreement_of_the_functionals": {"spread_of_the_binding_energy_at_mid-gap": "0.12 eV, or 2% of HSE06's binding energy", "all_give_the_reaction_with_the_elements_one_sign": true, "all_give_one_effect_on_the_gap": false}, "bare_at_mid-gap_in_HSE06": [{"charge": "0", "net_spin_moment_mu_B": 1, "atoms": [{"atom": "Si91", "bonds_angstrom": {"O97": 1.661, "Si88": 2.328, "Ge81": 2.351}, "bond_angles_degrees": [107.2, 107.5, 112.0], "iao_charge": 0.54, "iao_charge_in_the_clean_stack": 0.69}], "largest_move_of_a_host_atom_angstrom": {"within 5 Å": 0.07, "beyond": 0.04}, "hirshfeld_spins": {"Si91": 0.55}, "hyperfine_couplings_MHz": [{"atom": "Si91", "isotope": "Si-29", "isotropic": -494.7, "principal_values": [-626.2, -430.6, -427.4]}, {"atom": "Si88", "isotope": "Si-29", "isotropic": -34.6, "principal_values": [-48.7, -28.5, -26.6]}, {"atom": "O97", "isotope": "O-17", "isotropic": -26.0, "principal_values": [-39.0, -19.9, -19.2]}, {"atom": "Si80", "isotope": "Si-29", "isotropic": -27.0, "principal_values": [-33.9, -24.4, -22.8]}], "localised_orbitals": [{"eV": -0.42, "spin": "up", "filling": 1.0, "share_on_the_near_atoms": 0.74, "largest_shares": {"Si91": 0.37, "Ge81": 0.08, "Si88": 0.07}}], "included_correction_for_periodic_images_eV": 0.0}], "passivated_in_HSE06": [{"charge": "0", "net_spin_moment_mu_B": 0, "atoms": [{"atom": "O290", "bonds_angstrom": {"H291": 0.959, "Si91": 1.638}, "bond_angles_degrees": [118.3], "iao_charge": -0.82}, {"atom": "H291", "bonds_angstrom": {"O290": 0.959}, "iao_charge": 0.4}, {"atom": "Si91", "bonds_angstrom": {"O290": 1.638, "O97": 1.662, "Si88": 2.309, "Ge81": 2.334}, "bond_angles_degrees": [102.2, 107.2, 107.7, 107.8, 116.1, 116.1], "iao_charge": 1.07, "iao_charge_in_the_clean_stack": 0.69}], "new_bonds_angstrom": {"Si91–O290": 1.64, "O290–H291": 0.96}, "largest_move_of_a_host_atom_angstrom": {"within 5 Å": 0.09, "beyond": 0.04}, "included_correction_for_periodic_images_eV": 0.0, "near_atoms_angstrom": {"O290": [0.1, 0.45, 0.13], "H291": [0.63, 0.01, 0.8], "Si91": [-0.73, -0.47, -0.93], "O97": [-1.79, -1.56, -0.27], "O129": [-1.59, 0.18, 2.23], "O272": [0.38, -1.67, 2.19], "Ge81": [0.81, -1.67, -2.2], "Si88": [-1.97, 1.11, -2.07], "Si217": [-1.09, -1.23, 2.82], "O101": [2.33, -2.41, 0.53], "Si175": [-1.81, 1.78, 2.34], "O205": [-0.37, 2.53, 2.38], "O103": [1.79, 3.0, 0.84], "Si119": [1.88, -2.35, 2.08], "O107": [-2.66, 2.32, 1.06], "Si92": [2.52, 3.07, -0.65], "Si94": [-2.91, -2.71, -0.7], "Si275": [0.56, 3.65, 1.7], "O236": [3.12, -1.54, 2.77], "Ge73": [-0.59, -3.1, -3.5], "Si80": [-3.35, -0.26, -3.4]}}], "hydrogen's_vibrations_in_r²SCAN": {"charge": "0", "stretches_with_only_that_bond's_atoms_moving_per_cm": [{"bond": "O290–H291", "length_angstrom": 0.962, "with_H": {"harmonic": 3797, "anharmonic_fundamental": 3621}, "with_D": {"harmonic": 2764, "anharmonic_fundamental": 2670}}]}, "run_times": ["r²SCAN relaxation in our DFT code, 11 runs (288 to 290 atoms): 192 to 1,193 s each on 16 vCPUs (AMD EPYC, Intel Xeon).", "search of the defect's forms with the learned potential PET-MAD, 3 runs (288 to 290 atoms): 291 to 723 s each on 16 vCPUs (AMD EPYC).", "r²SCAN single point with a search for lower states in our DFT code, 5 runs (288 to 290 atoms): 232 to 658 s each on 32 vCPUs (AMD EPYC, Intel Xeon).", "r²SCAN rough single points on the proposed forms in our DFT code, 5 runs (288 to 290 atoms): 69 to 698 s each on 16 vCPUs (AMD EPYC, Intel Xeon).", "r²SCAN relaxation in our DFT code, 2 runs (288 atoms): 285 to 809 s each on 32 vCPUs (AMD EPYC, Intel Xeon).", "HSE06 relaxation in our DFT code, 4 runs (288 to 289 atoms): 28 to 46 s each on one H200.", "HSE06 single point with a search for lower states in our DFT code, 4 runs (288 to 289 atoms): 79 to 83 s each on one H200.", "HISS single point with a search for lower states in our DFT code, 4 runs (288 to 289 atoms): 82 to 107 s each on one H200.", "TASK single point with a search for lower states in our DFT code, 4 runs (288 to 289 atoms): 223 to 1,350 s each on 32 vCPUs (AMD EPYC, Intel Xeon).", "relaxations with a learned potential, and not DFT, 2 runs (290 atoms): 8 to 13 s each on one shared H100.", "HSE06 relaxation in our DFT code (290 atoms): 1,409 s on 32 vCPUs (Intel Xeon).", "HSE06 single point with a search for lower states in our DFT code (290 atoms): 97 s on one H100.", "HISS single point with a search for lower states in our DFT code (290 atoms): 113 s on one H100.", "r²SCAN displacements of hydrogen in our DFT code (290 atoms): 606 s on 16 vCPUs (AMD EPYC)."]}